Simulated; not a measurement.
{"material": "amorphous Si₆₂B₃₈ oxide", "family": "silicate glasses and oxynitrides", "design": {"base": "Si", "second": "B", "second_percent": 38, "third": null, "third_percent": 0, "fourth": null, "fourth_percent": 0, "nitrogen": 0}, "nominal_atomic_percent": {"B": 13.52, "O": 64.41, "Si": 22.06}, "method": "One cell of this glass, which learned potentials quenched from the melt and DFT then relaxed. One cell's values scatter about the glass's. Springs kept the hot anions from pairing. So fast a quench leaves more disorder than a real glass has, and the composition may really crystallise or unmix. VASP then calculated the cells in r²SCAN+rVV10 at one k-point, without spin. A cell counts as relaxed if no force is over 0.15 eV/Å. A learned potential proposes how the ions follow a strain or a field, and directions in which it slides are pinned. That can leave one cell's modulus a fifth too high. The moduli are Voigt's averages, an upper bound. Neighbours are counted within 1.32 times the cation's usual distance to its three nearest anions, and their means are over the cations. The mean bond length averages each kind of bond's median. The formation energy is from the elements' crystals and molecules, whose runs had their own cutoff and k-meshes, with no correction. The electrons' responses are plain r²SCAN's. The spectrum is of independent electrons on a finer mesh, with the empty bands raised by HSE06's shift. Tauc's line is fitted where α is 30,000 to 200,000 per cm, and no gap is given where it ends well below the cells' lowest transitions. The index is at 633 nm, from ε∞ in a finite field, with that spectrum's dispersion.", "check_against_measurements": {"summary": "Against measurements on dense films and bulk glasses of oxides and oxynitrides, this method's mean error, and its root-mean-square error in a change, were: density 1% low and 5% (45 cases); Young's modulus 18% low and 21% (29 cases); index 1% high and 3% (34 cases); dielectric constant κ 3% low and 37% (76 cases); Tauc gap 13% low and 23% (31 cases, and 1 with no value). Over amorphous materials of all sorts, they were 1% high and 2% for 50 bond lengths, and 1% high and 13% for 53 coordination numbers. No formation energy or thermal conductivity was compared.", "properties": {"density": {"bar": "met", "least_change_taken_as_resolved": "12%"}, "Young's modulus": {"bar": "missed, with an error in a change of 21% (23% among films), against a bar of 11% and 64% for predicting no change", "least_change_taken_as_resolved": "26%"}, "refractive index": {"bar": "missed, with an error in a change of 4.1% among films, against a bar of 3.5% and 19% for predicting no change", "least_change_taken_as_resolved": "7%"}, "dielectric constant κ": {"bar": "missed, with an error in a change of 37% (45% among films), against a bar of 15% and 90% for predicting no change", "least_change_taken_as_resolved": "45%"}, "Tauc gap": {"bar": "missed, with an error in a change of 23%, against a bar of 9% and 39% for predicting no change", "least_change_taken_as_resolved": "26%"}, "mean bond length": {"bar": "missed, with an error in a change of 2.7% among films, against a bar of 2% and 22% for predicting no change", "least_change_taken_as_resolved": "4%"}, "mean coordination number": {"bar": "missed, with an error in a change of 13% (15% among films), against a bar of 10% and 69% for predicting no change", "least_change_taken_as_resolved": "17%"}}}, "atoms_in_the_cell": {"B": 14, "O": 67, "Si": 23}, "density_g_per_cm3": 2.036, "youngs_modulus_gpa": 40.255, "mean_coordination": 3.595, "mean_bond_length_angstrom": 1.542, "formation_energy_ev_per_atom": -2.802, "static_dielectric_constant": 3.562, "refractive_index": 1.45, "tauc_gap_ev": 8.345, "bulk_modulus_gpa": 24.017, "shear_modulus_gpa": 16.489, "electronic_dielectric_constant": 2.081, "hse06_gap_between_levels_at_gamma_ev": 7.398, "failures": [], "structure_from_the_learned_potential": {"cubic_cell_side_angstrom": 11.498, "positions_angstrom": {"B": [[0.645, 5.866, 3.363], [10.951, 0.923, 3.373], [4.832, 10.827, 9.602], [5.873, 0.647, 2.949], [0.558, 7.484, 5.182], [8.616, 9.447, 1.621], [11.475, 7.156, 10.951], [10.128, 5.973, 7.443], [9.489, 7.443, 5.586], [4.139, 4.621, 11.15], [1.881, 3.593, 2.743], [2.718, 10.12, 2.13], [0.548, 6.536, 8.635], [10.229, 10.912, 6.988]], "O": [[5.672, 11.254, 10.611], [1.533, 8.361, 5.591], [3.033, 3.545, 3.459], [4.374, 6.325, 8.78], [2.242, 11.388, 1.956], [11.26, 0.771, 2.053], [1.851, 6.295, 8.841], [1.617, 2.568, 1.881], [1.714, 11.002, 5.938], [8.376, 1.869, 8.446], [3.49, 10.777, 9.833], [10.848, 0.491, 6.586], [4.52, 2.714, 5.3], [4.475, 3.627, 0.503], [0.991, 6.292, 4.613], [6.044, 7.907, 10.415], [8.031, 10.516, 4.602], [1.222, 1.088, 11.325], [1.232, 7.064, 0.018], [8.156, 0.947, 10.863], [7.794, 9.183, 0.546], [11.381, 6.739, 2.625], [7.16, 4.159, 0.894], [11.466, 6.304, 7.419], [0.477, 1.124, 4.272], [9.292, 6.416, 6.482], [8.346, 5.767, 10.694], [5.331, 10.437, 8.398], [1.019, 4.658, 2.823], [6.935, 6.78, 1.157], [1.345, 9.465, 10.505], [6.193, 2.508, 7.131], [6.149, 1.761, 0.858], [2.839, 4.21, 7.597], [9.674, 9.89, 7.358], [2.049, 9.3, 7.98], [9.707, 5.153, 8.442], [6.095, 2.153, 9.751], [8.68, 10.729, 2.07], [5.582, 3.567, 2.874], [8.349, 7.963, 5.052], [10.735, 7.858, 5.196], [9.249, 3.382, 10.346], [10.413, 7.43, 0.226], [4.658, 1.242, 3.181], [10.615, 1.248, 9.792], [3.246, 4.399, 10.143], [3.881, 9.531, 6.229], [7.284, 4.262, 8.78], [7.1, 1.129, 3.364], [5.27, 8.685, 1.327], [9.171, 5.734, 1.75], [5.253, 0.251, 6.131], [5.907, 10.916, 2.37], [3.683, 1.746, 7.634], [6.484, 9.376, 6.357], [3.665, 9.835, 3.091], [9.672, 0.905, 3.821], [1.433, 2.522, 9.056], [2.297, 9.051, 1.388], [1.413, 2.151, 6.459], [11.247, 7.022, 9.621], [4.737, 5.837, 11.304], [3.496, 8.056, 10.646], [9.331, 8.453, 2.258], [6.111, 8.793, 3.855], [1.155, 0.01, 8.897]], "Si": [[7.268, 9.14, 4.967], [5.86, 3.312, 1.298], [1.247, 1.066, 1.437], [8.348, 0.065, 3.418], [7.904, 5.575, 0.751], [8.653, 4.683, 9.551], [2.334, 2.66, 7.702], [4.429, 2.771, 3.702], [6.526, 1.097, 10.92], [10.078, 7.086, 1.769], [6.968, 2.701, 8.493], [0.722, 1.27, 9.809], [9.136, 1.821, 9.895], [2.138, 8.396, 11.433], [2.055, 10.239, 9.284], [2.273, 9.538, 6.389], [4.898, 1.772, 6.541], [6.538, 8.169, 0.457], [0.777, 0.81, 5.828], [4.681, 7.051, 10.217], [3.09, 5.289, 8.78], [5.218, 10.258, 6.792], [5.21, 9.509, 2.714]]}}, "structure_relaxed_by_dft": {"cubic_cell_side_angstrom": 11.509, "positions_angstrom": {"B": [[0.644, 5.87, 3.365], [10.967, 0.92, 3.37], [4.84, 10.834, 9.614], [5.872, 0.655, 2.934], [0.56, 7.489, 5.195], [8.617, 9.457, 1.627], [11.482, 7.178, 10.96], [10.13, 5.991, 7.463], [9.494, 7.468, 5.604], [4.152, 4.618, 11.144], [1.887, 3.602, 2.745], [2.726, 10.13, 2.137], [0.551, 6.552, 8.645], [10.242, 10.901, 6.986]], "O": [[5.677, 11.256, 10.63], [1.533, 8.367, 5.607], [3.036, 3.551, 3.468], [4.376, 6.339, 8.775], [2.248, 11.395, 1.953], [11.281, 0.775, 2.049], [1.848, 6.289, 8.865], [1.624, 2.57, 1.89], [1.734, 11.005, 5.954], [8.389, 1.858, 8.465], [3.496, 10.773, 9.84], [10.871, 0.47, 6.594], [4.525, 2.705, 5.303], [4.486, 3.629, 0.496], [0.989, 6.299, 4.618], [6.043, 7.923, 10.42], [8.032, 10.545, 4.616], [1.244, 1.096, 11.334], [1.226, 7.079, 0.025], [8.166, 0.941, 10.884], [7.786, 9.198, 0.556], [11.374, 6.738, 2.635], [7.159, 4.165, 0.883], [11.475, 6.316, 7.43], [0.486, 1.094, 4.275], [9.282, 6.459, 6.522], [8.343, 5.773, 10.697], [5.344, 10.465, 8.403], [1.028, 4.671, 2.819], [6.931, 6.791, 1.146], [1.345, 9.476, 10.525], [6.201, 2.485, 7.143], [6.161, 1.76, 0.865], [2.834, 4.215, 7.589], [9.68, 9.88, 7.342], [2.041, 9.302, 7.998], [9.718, 5.156, 8.456], [6.108, 2.141, 9.764], [8.682, 10.738, 2.085], [5.583, 3.577, 2.872], [8.364, 7.989, 5.048], [10.746, 7.862, 5.215], [9.249, 3.382, 10.357], [10.418, 7.438, 0.231], [4.658, 1.257, 3.169], [10.633, 1.254, 9.816], [3.269, 4.392, 10.126], [3.889, 9.524, 6.254], [7.29, 4.253, 8.786], [7.101, 1.131, 3.358], [5.267, 8.694, 1.328], [9.167, 5.741, 1.745], [5.242, 0.242, 6.123], [5.897, 10.934, 2.352], [3.686, 1.746, 7.642], [6.493, 9.387, 6.365], [3.672, 9.845, 3.105], [9.683, 0.915, 3.813], [1.433, 2.527, 9.059], [2.315, 9.057, 1.393], [1.416, 2.143, 6.463], [11.259, 7.056, 9.626], [4.743, 5.841, 11.295], [3.494, 8.06, 10.653], [9.332, 8.458, 2.259], [6.13, 8.825, 3.85], [1.165, 0.016, 8.911]], "Si": [[7.279, 9.161, 4.974], [5.866, 3.312, 1.297], [1.262, 1.069, 1.438], [8.357, 0.075, 3.427], [7.901, 5.583, 0.743], [8.659, 4.684, 9.558], [2.336, 2.661, 7.705], [4.432, 2.781, 3.705], [6.533, 1.087, 10.939], [10.079, 7.092, 1.772], [6.978, 2.689, 8.503], [0.732, 1.276, 9.824], [9.149, 1.815, 9.917], [2.141, 8.404, 11.451], [2.055, 10.246, 9.301], [2.28, 9.537, 6.408], [4.901, 1.764, 6.545], [6.534, 8.185, 0.451], [0.787, 0.796, 5.832], [4.682, 7.063, 10.216], [3.095, 5.296, 8.773], [5.224, 10.266, 6.801], [5.214, 9.524, 2.712]]}}, "run_times": ["melt and quench on the learned potential PET-MAD-S 1.6 (with VASP's single points, to correct its pressure), 6 runs (101 to 104 atoms): 5,650 to 7,443 s each on 4 vCPUs (AMD EPYC).", "r²SCAN+rVV10 relaxation in VASP, 6 runs (101 to 104 atoms): 232 to 429 s each on 16 vCPUs (AMD EPYC, Intel Xeon).", "r²SCAN response to a field in VASP, 4 runs (101 to 104 atoms): 1,129 to 1,449 s each on 16 vCPUs (AMD EPYC).", "r²SCAN response to a field in VASP (again, by damped steps, as the Born charges had missed their sum rule), 4 runs (101 to 104 atoms): 959 to 2,070 s each on 16 vCPUs (AMD EPYC, Intel Xeon).", "r²SCAN+rVV10 force constants in VASP, 4 runs (101 to 104 atoms): 422 to 773 s each on 16 vCPUs (AMD EPYC, Intel Xeon).", "r²SCAN+rVV10 elastic constants in VASP, 6 runs (101 to 104 atoms): 752 to 1,193 s each on 16 vCPUs (AMD EPYC).", "HSE06 levels in VASP, 4 runs (101 to 104 atoms): 120 to 221 s each on 16 vCPUs (AMD EPYC, Intel Xeon).", "r²SCAN optical spectrum in VASP, 4 runs (101 to 104 atoms): 351 to 750 s each on 16 vCPUs (AMD EPYC, Intel Xeon)."]}